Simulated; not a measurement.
{"formula": "KCu2NbS4", "space_group": "Ama2", "property": "piezoelectric response", "method": {"name": "r²SCAN, from the Berry phases and stresses of strained cells, the Born charges and the vibrations at Γ, at 0 K", "program": "dft", "known_error": "In our tests of r²SCAN on three crystals like wurtzite, d₃₃ was 2 to 20% from the measured one, and a soft crystal's coefficients, or those whose electrons' and atoms' parts largely cancel, can be much further off."}, "notes": ["The coefficients are the independent ones of one domain, in Voigt's notation, with x along a and y in the plane of a and b. e is for a held strain, and d for a free crystal. Both change sign in the inverted crystal.", "The remaining notes are on the crystal's structure and ground state.", "r²SCAN puts Cu's and Ag's filled d levels too high, so such a compound's gap is typically 0.6 to 1.1 eV too narrow, and can close."], "caution": "Some of these results are doubtful; see the notes after them.", "structure": {"cell": {"a": 7.448, "b": 18.413, "c": 5.502}, "sites": [["K", "4b", 0.25, 0.1787, 0], ["Cu", "4a", 0, 0, 0.272], ["Cu", "4b", 0.25, 0.3957, 0.2525], ["Nb", "4b", 0.25, 0.3887, 0.7524], ["S", "4b", 0.25, 0.2917, 0.4938], ["S", "4b", 0.25, 0.494, 0.5174], ["S", "8c", -0.0007, 0.1053, 0.4992]], "relaxed_in": "r²SCAN", "starting_structure": "a calculated one from the Materials Project"}, "values": {"largest_longitudinal_e_C_per_m2": 0.32, "largest_longitudinal_d_pC_per_N": null, "largest_shear_d_pC_per_N": null, "size_of_hydrostatic_d_pC_per_N": 1.8, "largest_longitudinal_g_mV_m_per_N": null, "largest_thickness_coupling_k2_percent": null, "largest_shear_thickness_coupling_k2_percent": null, "largest_clamped_film_e31f_C_per_m2": null, "largest_harvesting_figure_GPa": null, "e_C_per_m2": {"e15": 0.35, "e24": 0.04, "e31": 0.07, "e32": -0.01, "e33": 0.11}, "d_pC_per_N": null, "elastic_constants_GPa": {"C11": 41.7, "C12": 12.8, "C13": 10.0, "C22": 33.2, "C23": 11.2, "C33": 91.6, "C44": 5.9, "C55": 8.0, "C66": 7.4}}, "ground_state": {"method": "r²SCAN", "program": "dft", "energy_above_hull_meV_per_atom": 0, "magnetic_order": "none"}, "notes_on_the_results": {"notes": ["Strain coefficients, for a free crystal, as calculated but too unsure to count: d₁₅ = 44.0, d₂₄ = 6.2, d₃₁ = 1.9, d₃₂ = −1.3 and d₃₃ = 1.2 pC/N.", "The longitudinal e is largest in size along (x, y, z) = (0.78, 0.00, 0.63), at +0.32 C/m². Of that, −0.19 comes from the electrons with the atoms held, and +0.51 from the atoms' shifts, to which the vibration at 41 cm⁻¹ (44% K, 35% S and 18% Cu, by kinetic energy) gives +0.30.", "The coupling k² of a plate's longitudinal thickness vibration is too unsure to count as a result, since a strain or a vibration is so soft that a small error in its stiffness would change it by more than a quarter. A shear thickness vibration's k² is too unsure to count as a result, since a small error in the forces would change it by more than a quarter.", "A clamped film's transverse coefficient e₃₁,f is too unsure to count as a result, since a small error in the forces would change it by more than a quarter.", "The strain coefficients d are too unsure to count one by one, since together they would change by more than a quarter with C₁₁, C₂₂, … C₆₆ each 1 GPa stiffer and the vibrations stiffer by their likely error. Most of that change comes from the vibrations, the lowest of which is at 41 cm⁻¹. So stiffened, the largest longitudinal d would be 11.6 pC/N, a plate's largest voltage coefficient g would be 115 mV m/N and the largest shear coefficient would be 28.1 pC/N. The hydrostatic coefficient, which is the polarisation that an equal pressure on all sides gives, is less sensitive, and is 1.8 pC/N in size. For a field along the polar axis, in whichever sense gives the larger result, the least of the three principal strain coefficients is −1.3 pC/N.", "Those oversensitive figures came out as follows: the longitudinal k² 2.6%, the shear k² 11.7%, e₃₁,f 0.61 C/m², e₃₁,f²/ε 3.1 GPa, the largest longitudinal d 17.9 pC/N, a plate's largest g 154.6 mV m/N and the largest shear coefficient 44.0 pC/N."]}, "run_times": {"this_property": ["r²SCAN DFPT Γ-point phonons, permittivity and Born charges with their ground state (16 atoms, 48 k-points, further k-points of its own for the field's response): 4.5 min on 4 vCPUs (Intel Xeon Platinum 8488C).", "r²SCAN DFPT Γ-point phonons with their ground state (16 atoms, 162 k-points): 7 s on one H100 GPU.", "r²SCAN single point with Berry-phase polarisation, 7 runs (16 atoms, 180 k-points): 16 to 25 s each on 16 vCPUs (AMD EPYC), summing to 2.3 min.", "Together these used 55 vCPU-minutes and 7 s of an H100."]}}